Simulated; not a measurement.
{"formula": "La3CuAl4", "space_group": "Pmmn", "property": "electric field gradients and quadrupole couplings", "method": {"name": "r²SCAN", "program": "dft", "known_error": "In our tests on 74 crystals, 83 quadrupole couplings of various elements lay typically 10% from the measured ones, and within 25% four times in five, though small ones can be far off."}, "notes": ["The gradients are for atoms at rest. Vzz is the tensor's principal value of largest size. A coupling is the size of eQVzz/h, for the isotope's tabulated quadrupole moment Q (Stone, IAEA, INDC(NDS)-0833, 2021). A site's number counts its element's sites in the structure's order."], "caution": "Some of these results are doubtful; see the notes after them.", "values": {"sites": {"La1": {"Vzz_1e21_V_per_m2": 20.0, "asymmetry": 0.7, "isotope": "139La", "quadrupole_coupling_size_MHz": 99.7, "highest_NQR_line_MHz": 20.3}, "La2": {"Vzz_1e21_V_per_m2": -14.4, "asymmetry": 0.61, "isotope": "139La", "quadrupole_coupling_size_MHz": 71.7, "highest_NQR_line_MHz": 14.8}, "Cu": {"Vzz_1e21_V_per_m2": -2.19, "asymmetry": 0.71, "Vzz_axis": "along c", "isotope": "63Cu", "quadrupole_coupling_size_MHz": 11.7, "highest_NQR_line_MHz": 6.31}, "Al1": {"Vzz_1e21_V_per_m2": 1.44, "asymmetry": 0.72, "isotope": "27Al", "quadrupole_coupling_size_MHz": 5.12, "highest_NQR_line_MHz": 1.42}, "Al2": {"Vzz_1e21_V_per_m2": 1.3, "asymmetry": 0.96, "isotope": "27Al", "quadrupole_coupling_size_MHz": 4.6, "highest_NQR_line_MHz": 1.23}}}, "structure": {"origin_choice": 2, "cell": {"a": 5.754, "b": 11.484, "c": 6.027}, "sites": [["La", "2a", 0.25, 0.25, 0.0415], ["La", "4e", 0.25, 0.5041, 0.6814], ["Cu", "2b", 0.25, 0.75, 0.819], ["Al", "4e", 0.25, 0.6252, 0.1692], ["Al", "4f", 0.0052, 0.25, 0.5276]], "relaxed_in": "r²SCAN", "starting_structure": "a calculated one from the Alexandria database"}, "ground_state": {"method": "r²SCAN", "program": "dft", "energy_above_hull_meV_per_atom": 62, "magnetic_order": "none"}, "notes_on_the_results": {"notes": ["By Löwdin's projections, Cu's d orbitals hold 9.67 electrons, and dxy + dx²−y² − (dxz + dyz)/2 − dz² is +0.01, with z along the axis of Vzz. These counts move charge from anions to cations, so they compare only between sites with like neighbours, and to about 0.03 electron. A positive imbalance makes Vzz more positive, but uneven p orbitals, which aren't counted, often outweigh it.", "At La1, La2, Al1 and Al2, a coarser mesh of k-points may change the gradient by up to a quarter, or by 0.04 × 10²¹ V/m² where it is small.", "Where the asymmetry is near 1, Vzz's sign and axis say little."]}, "run_times": {"this_property": ["r²SCAN single point with electric field gradients, 2 runs (16 atoms): 13 s (216 k-points) and 30 s (448 k-points) on 16 vCPUs.", "r²SCAN single point (16 atoms, 216 k-points): 18 s on 16 vCPUs (AMD EPYC).", "Together these used 16 vCPU-minutes."]}}